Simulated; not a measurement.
{"film": "amorphous InGaZnO₄ (cooled at 270 K/ps)", "defect": "an oxygen vacancy", "method": "Plane-wave PAW DFT in VASP 6.6.1, with the potentials In_d, Ga_d_GW, Zn, O and H, at 450 eV, in a periodic amorphous cell of about 72 metal atoms, made self-consistent at the one k-point (¼, ¼, ¼). Each run begins with a rough one in PBEsol, which in a charged cell gives a BRMIX warning, as it starts from neutral atoms. Every run is a single point at a structure that r²SCAN relaxed in our DFT code, in a cell that a learned potential had quenched. A defect's structure is a minimum from a search about one site. It needn't be the lowest there, nor its charge the stable one. The cell has one defect for about 100 O, and a uniform background cancels any charge. Its O are matched to the perfect film's by the least movement, which also names any vacant site, and a distance from the defect is from the nearest of that site and its H. r²SCAN and LAK are meta-GGAs, and HSE06 is a screened hybrid. A quadrupole coupling, as NMR sees it, is C_Q = eQV_zz/h, where V_zz is the largest principal value in size of the electric field gradient at the nucleus, with the atoms at rest and no spin. η is that tensor's asymmetry, from 0 to 1, and near 1 the sign of C_Q means little. Q is 2.85783 for ²H, −25.58 for ¹⁷O, 772 for ¹¹⁵In, 107 for ⁷¹Ga and 122 for ⁶⁷Zn, in mb (Pyykkö, Mol. Phys. 116, 1328, 2018), the last good to 8%. The cores are frozen, so their polarisation is left out. The atoms described are any H, any hydroxyl's O, the nearest metal to any H on metal and, where electrons are trapped, the nearby metal or pair of metals whose spheres gain most s electrons in r²SCAN. Beside an H, those must also match the metals that hold the electrons in our DFT code. If that leaves no O or no metal, the most changed one is added, which is that within 4 Å whose 1s level the defect moves most, up or down. In, Ga and Zn count as bonded to O within 2.65, 2.35 and 2.5 Å, and to H within 2.45, 2.2 and 2.25, and H to O within 1.3.", "film's_making": "The film is modelled by 8 cubic, periodic and stoichiometric cells of 168 atoms, with no surface and no hydrogen of their own. A learned potential cooled each from a melt, at 270 K/ps from 1,900 to 700 K, at no pressure. r²SCAN relaxed the cells to zero pressure, though a cube keeps a shear stress of about 1 GPa, and aged them: it put a vacancy (neutral, and +2) or a proton at each O, or a hydride beside each metal atom, relaxed, undid that and relaxed again, and kept any form that was over 0.04 eV lower with no O–O or metal–metal bond. A wider search can still find lower ones. A sputtered or ALD film isn't made so, and its structure may differ.", "known_errors": "Against PySCF's r²SCAN with all electrons in 11 small molecules, the gradients at In, Ga and Zn were on average 10 to 12% too small with the usual potentials, and 2 to 4% with semicore ones, which free the next s and p shells. With either they were about 4% too small at O, and 3% too large at H. In four cells of amorphous InGaZnO₄, semicore potentials raised In's by 10%, Ga's by 9% and Zn's by 4%. No value here is corrected for that. In five defects' cells with the usual potentials, a cutoff of 600 eV or four k-points moved an element's in r²SCAN by under 1% on average. No larger cell was tried, and no second code has repeated a film.", "lab_check": "Against seven measured couplings of Zn, Ga and O in crystalline oxides and hydroxides, r²SCAN's median miss was 20%, which misses our bar of 15%, LAK's 20% and HSE06's 18%. r²SCAN's were 20 to 26% too small at three Ga, 43% at the one Zn, and up to 17% too large at three O. With semicore potentials, which we tried afterwards, its median miss was 18%. We found none at In or H, or in a film.", "series": "Quadrupole couplings: oxygen vacancies in amorphous InGaZnO₄ (cooled at 270 K/ps)", "cell": {"name": "cell 3, site 121", "atoms_with_no_defect": "In24 Ga24 Zn24 O96", "side_Å": 13.01, "film's_density_g/cm³": 5.75}, "charge": "0", "metals_about_the_vacant_site_in_the_perfect_film": "In2Zn2", "atoms_within_4_Å_of_the_defect_or_described_below,_by_their_numbers_in_this_cell,_xyz_in_Å": "the vacant site: 0.00 0.00 0.00; Zn 55: -0.56 -0.09 1.55; In 2: -0.19 -1.67 -0.93; In 14: 2.07 0.32 0.07; Zn 60: -2.38 0.80 -0.54; O 129: -2.01 -0.76 -1.57; O 86: 1.90 -1.06 -1.68; O 109: -2.21 1.13 1.40; O 142: 1.75 2.25 0.60; O 163: 2.42 -1.26 1.33; O 79: 0.75 0.82 2.86; Zn 52: 0.19 3.16 -0.25; O 136: -1.57 2.54 -1.25; O 82: -1.56 -1.30 2.86; O 137: 0.11 -3.51 -0.01; O 125: -0.06 1.19 -3.52; Ga 40: 1.23 2.63 2.54; In 4: 1.92 0.47 -3.39; O 158: 3.15 1.48 -1.85; Zn 49: 2.31 -0.51 3.17; Ga 28: -0.62 2.77 -2.80; O 97: -0.03 3.68 1.56", "about_this_form": ["The perfect film here is a lower form of the cell, to which the search for this defect led."], "nuclei": [{"nucleus": "¹⁷O of atom 142", "is": "the most changed O within 4 Å", "neighbours_(and_how_many_O_each_metal_has)": "Zn at 2.00 Å (4 O), In at 2.04 Å (5 O), Ga at 2.04 Å (5 O), In at 2.33 Å (5 O)", "from_the_defect_Å": 2.92, "in_the_perfect_film": "Zn at 2.00 Å (4 O), Ga at 2.01 Å (5 O), In at 2.06 Å (6 O), In at 2.26 Å (5 O)", "moved_from_there_Å": 0.12, "in_the_perfect_film_in_r²SCAN": {"C_Q_MHz": -2.03, "η": 0.29}, "C_Q_MHz": {"r²SCAN": -2.89, "LAK": -2.73, "HSE06": -2.98}, "η": {"r²SCAN": 0.51, "LAK": 0.49, "HSE06": 0.5}}, {"nucleus": "¹¹⁵In of atom 2", "is": "a metal with a share of the trapped electrons", "neighbours": "O at 2.08, 2.13, 2.21 and 2.30 Å; nearest metal Zn at 2.96 Å", "from_the_defect_Å": 1.92, "in_the_perfect_film": "O at 2.06, 2.10, 2.11, 2.15 and 2.24 Å; nearest metal Ga at 3.26 Å", "moved_from_there_Å": 0.25, "s_electrons_gained_in_r²SCAN": 0.08, "in_the_perfect_film_in_r²SCAN": {"C_Q_MHz": 243, "η": 0.62}, "C_Q_MHz": {"r²SCAN": 243, "LAK": 246, "HSE06": 262}, "η": {"r²SCAN": 0.42, "LAK": 0.42, "HSE06": 0.41}}, {"nucleus": "¹¹⁵In of atom 14", "is": "a metal with a share of the trapped electrons", "neighbours": "O at 2.04, 2.05, 2.23, 2.35 and 2.49 Å; nearest metal Ga at 3.00 Å", "from_the_defect_Å": 2.1, "in_the_perfect_film": "O at 2.06, 2.06, 2.13, 2.29, 2.38 and 2.39 Å; nearest metal Ga at 2.98 Å", "moved_from_there_Å": 0.07, "s_electrons_gained_in_r²SCAN": 0.05, "in_the_perfect_film_in_r²SCAN": {"C_Q_MHz": -230, "η": 0.69}, "C_Q_MHz": {"r²SCAN": -342, "LAK": -338, "HSE06": -360}, "η": {"r²SCAN": 0.49, "LAK": 0.48, "HSE06": 0.48}}], "other_atoms_within_4_Å": {"columns": "the atom (and its neighbours), its distance from the defect in Å, C_Q in MHz in the perfect film in r²SCAN, the same here in r²SCAN, LAK and HSE06, and η here in r²SCAN", "rows": ["Zn 55 (3 O, was 4 O) 1.65 16.6 5.7 6.3 6.2 0.83", "Zn 60 (4 O, was 5 O) 2.57 -14.3 -15.4 -15.7 -16.2 0.82", "O 129 (InGaZn) 2.66 5.13 5.34 4.84 5.56 0.56", "O 86 (In3Ga) 2.75 -3.04 -2.91 -2.85 -2.92 0.04", "O 109 (Zn4) 2.85 2.81 3.22 2.92 3.35 0.63", "O 163 (In2Zn) 3.04 4.47 4.35 4.05 4.54 0.60", "O 79 (GaZn3) 3.07 -1.72 -1.65 -1.56 -1.78 0.49", "Zn 52 (4 O) 3.17 33.9 32.4 32.9 32.8 0.88", "O 136 (GaZn3) 3.24 2.45 2.61 2.44 2.75 0.50", "O 82 (InGaZn2) 3.51 3.28 2.73 2.56 2.88 0.22", "O 137 (In2Ga) 3.51 5.07 5.07 4.61 5.33 0.24", "O 125 (In2Ga) 3.71 5.26 5.39 5.01 5.64 0.42", "Ga 40 (5 O) 3.86 -8.8 -8.1 -8.2 -8.5 0.65", "In 4 (6 O) 3.93 -168 -161 -159 -169 0.67", "O 158 (In3Ga) 3.94 3.05 3.11 2.96 3.22 0.91", "Zn 49 (4 O) 3.95 29.9 30.6 31.1 31.0 0.46", "Ga 28 (4 O) 3.99 12.2 14.1 14.1 14.6 0.45", "O 97 (InGaZn) 4.00 4.90 4.79 4.50 4.98 0.40"]}, "run_times": ["r²SCAN ground state, with core levels and field gradients, in VASP, 2 runs (167 to 168 atoms): 561 to 572 s each on 16 vCPUs (Intel Xeon).", "LAK ground state, with core levels and field gradients, in VASP (167 atoms): 925 s on 16 vCPUs (AMD EPYC).", "HSE06 ground state, with core levels and field gradients, in VASP (167 atoms): 2,624 s on 16 vCPUs (AMD EPYC)."]}